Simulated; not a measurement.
{"formula": "CdCO3", "space_group": "R-3c", "property": "relaxed structure and ground state", "method": {"name": "MS2", "program": "VASP 6.6.1", "in_general": "The crystal is relaxed with density functional theory in VASP, a plane-wave PAW code, using MS2, a meta-GGA functional, with spin. DFT starts from a learned potential's guess (PET-MAD or PET-OMat) where that lies near the starting structure, and from the starting structure too where the guess goes far. A few collinear magnetic orders are tried wherever a moment survives, and the relaxation keeps the starting symmetry unless such an order lowers it. All this is at 0 K, for perfectly ordered crystals, without zero-point energy, spin–orbit coupling, a Hubbard U or long-range dispersion forces. VASP gives the energies, forces and stresses, and our own optimiser moves the atoms and the cell, with the stress corrected for the finite cutoff. In our tests, runs on one structure settled in states up to 0.17 eV per atom apart, and volumes were up to 8% too small."}, "values": {"volume_Å3_per_atom": 11.51, "density_g_per_cm3": 4.98, "formation_energy_eV_per_atom": -1.344, "band_gap_eV": 3.11, "least_direct_gap_eV": 3.99, "magnetic_order": "none"}, "structure": {"cell": {"a": 4.937, "c": 16.357}, "sites": [["Cd", "6b", 0, 0, 0], ["C", "6a", 0, 0, 0.25], ["O", "18e", 0.2607, 0, 0.25]], "relaxed_in": "MS2", "starting_structure": "a measured one from the Crystallography Open Database", "before_relaxation": {"space_group": "R-3c", "cell": {"a": 4.92, "c": 16.298}, "sites": [["Cd", "6b", 0, 0, 0], ["C", "6a", 0, 0, 0.25], ["O", "18e", 0.2614, 0, 0.25]]}}, "measured": ["Measured at an unlisted temperature: a = 4.920 Å and c = 16.298 Å (American Mineralogist 46, 1283, 1961; COD 9000100). The relaxed volume is 1.1% larger. In the measured cell, the relaxed fractional coordinates put every atom within 0.01 Å of its measured place."], "notes_on_the_results": {"notes": ["Relaxed CdCO₃: space group R-3c, 10 atoms in the primitive cell, 11.51 Å³ per atom, 4.98 g/cm³", "Neighbours: Cd has 6 O at 2.30 Å [CdO₆ octahedron]. C has 3 O at 1.29 Å. O has 1 C at 1.29 Å and 2 Cd at 2.30 Å. The shortest Cd–Cd distance is 3.94 Å.", "Formation energy: −1.344 eV per atom, from hcp Cd (space group P6_3/mmc), graphite (space group P6_3/mmc) and O₂ molecules.", "Magnetism: no moments survive from a start with parallel spins.", "Band gap (MS2): 3.11 eV, indirect, from the zone-boundary point k = (0, 0.5, 1) to Γ. The least direct gap is 3.99 eV, at Γ. Here k is in the reciprocal axes of the conventional cell."]}, "run_times": {"this_calculation": ["VASP, MS2 single point, 2 runs (10 atoms): 1.7 min (196 k-points) and 1.9 min (50 k-points, spin-polarised, light settings) on 4 vCPUs (AMD EPYC).", "The learned potential PET-OMat, finite-difference Hessian to precondition DFT's relaxation (10 atoms): 5 s on 4 vCPUs (AMD EPYC).", "VASP, MS2 relaxation (10 atoms, 50 k-points, 3 steps): 3.0 min on 4 vCPUs (AMD EPYC).", "VASP, MS2 single point with band energies (10 atoms, 108 k-points, bands at 130 k-points): 7.8 min on 4 vCPUs (AMD EPYC).", "Together these used 58 vCPU-minutes."]}}